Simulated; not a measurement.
{"formula": "SrSc2S4", "space_group": "Cmcm", "property": "band gap under pressure", "method": {"name": "r²SCAN, from cells of slightly less and more volume with the shape and atoms relaxed, at 0 K", "program": "dft", "known_error": "In our tests of r²SCAN on nine mostly stiff crystals without moments, the gap's dE/d ln V was on average 1.0 eV from the measured one and its dE/dP 7 meV per GPa, though a soft crystal's error per GPa can be many times that."}, "notes": ["The remaining notes are on the crystal's structure and ground state.", "The gap in r²SCAN is typically 20 to 30% too narrow, by our tests."], "values": {"gap_slope_with_pressure_meV_per_GPa": -40.5, "gap_slope_with_log_volume_eV": 3.03, "least_direct_gap_slope_with_log_volume_eV": 2.31, "hydrostatic_bulk_modulus_GPa": 74.8}, "structure": {"cell": {"a": 3.808, "b": 12.4, "c": 12.893}, "sites": [["Sr", "4c", 0, 0.1107, 0.25], ["Sc", "8f", 0, 0.3651, 0.0673], ["S", "4a", 0, 0, 0], ["S", "4c", 0, 0.4343, 0.25], ["S", "8f", 0, 0.2678, 0.61]], "relaxed_in": "r²SCAN", "starting_structure": "a calculated one from the Alexandria database"}, "ground_state": {"method": "r²SCAN", "program": "dft", "energy_above_hull_meV_per_atom": 27, "band_gap_eV": 1.23, "magnetic_order": "none"}, "notes_on_the_results": {"notes": ["With 2% less and more volume (steps of 0.02 in ln V), and the shape and atoms relaxed, the pressure changes by +1.56 and −1.44 GPa, which is a bulk modulus of 74.8 GPa. Each 1% of volume changes a by 0.31%, b by 0.35% and c by 0.35%.", "The r²SCAN gap changes by −63 meV when squeezed and by +59 meV when stretched, so dE/d ln V is 3.03 eV and dE/dP is −40.5 meV per GPa.", "The least direct gap changes by −48 meV when squeezed and by +45 meV when stretched, so its dE/d ln V is 2.31 eV and its dE/dP is −30.9 meV per GPa.", "The remaining notes are on the crystal's structure and ground state.", "The crystal lies 27 meV per atom above another structure of this formula, a measured one (COD 2106989) in space group Pnma."]}, "run_times": {"this_property": ["r²SCAN relaxation in a fixed cell, 6 runs (14 atoms, 180 k-points): from 11 s (2 steps) to 26 s (4 steps) on 16 vCPUs, summing to 1.9 min.", "r²SCAN single point with band energies, 3 runs (14 atoms, 40 k-points, bands at 32 k-points): 14 to 15 s each on 4 vCPUs (AMD EPYC), summing to 43 s.", "Together these used 32 vCPU-minutes."]}}